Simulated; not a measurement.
{"formula": "MnTl2SnPo4", "space_group": "I-42m", "property": "refractive index and optical absorption", "method": {"name": "r²SCAN+rVV10 by independent particles, moved to HSE06's gap, without excitons, local fields, phonons or spin–orbit coupling", "program": "dft", "known_error": "In our test on PbTe, whose gap spin–orbit coupling nearly closes, this method falsely made it a solar cell of 28% efficiency."}, "notes": ["Spin–orbit coupling, which is left out, may change the gap and this spectrum.", "HSE06 can hold up moments and open a false gap in a compound that is really a metal, as many with one d electron or a mixed valence are.", "The onsets share the error of HSE06's gap. In our tests on 44 magnetic insulators of 3d metals, HSE06 missed the measured gap, mostly an edge of absorption, by 0.7 eV on average, and was usually too wide.", "The remaining notes are on the crystal's structure and ground state.", "Nearly all the compounds of Po from which the hull is built are copies of like elements' compounds, so a missing competing phase is likelier than usual.", "The ground state's band edges weren't searched for again with spin–orbit coupling, so its gap with that may be too wide. The ground state's two gaps alone don't show whether spin–orbit coupling has inverted the bands.", "Without spin–orbit coupling, the gap in r²SCAN+rVV10 of a compound of Pb, Bi or Po can be far wider than the real one, as it is in PbTe and Bi₂Te₃.", "With spin–orbit coupling a gap in r²SCAN+rVV10 is usually too narrow, unless the bands are inverted, so it needn't be nearer the real one than the gap without.", "r²SCAN+rVV10 can choose the wrong magnetic order, or give one to a crystal that really has none."], "caution": "Some of these results are doubtful; see the notes after them.", "structure": {"cell": {"a": 8.683, "c": 7.166}, "sites": [["Mn", "2a", 0, 0, 0], ["Tl", "4c", 0, 0.5, 0], ["Sn", "2b", 0, 0, 0.5], ["Po", "8i", 0.1826, 0.1826, 0.2472]], "relaxed_in": "r²SCAN+rVV10", "starting_structure": "a calculated one, made by putting other elements into a structure from the Materials Project or the Crystallography Open Database, with its cell estimated from like compounds, by learned potentials and a fit to DFT's volumes"}, "values": {"refractive_index_at_long_wavelengths": 3.98, "electronic_permittivity": 15.8, "refractive_index_at_589_nm": 4.11, "refractive_index_at_589_nm_by_polarisation": {"across c": 4.08, "along c": 4.16}, "birefringence_at_long_wavelengths": 0.223, "birefringence_at_589_nm": 0.081, "abbe_number": null, "onset_of_direct_absorption_at_1_per_μm_eV": 0.9, "onset_above_band_gap_eV": 0.42, "onset_of_direct_absorption_at_10_per_μm_eV": 1.36, "direct_absorption_at_589_nm_per_μm": 33, "efficiency_of_an_ideal_solar_cell_0.5_μm_thick_by_direct_absorption_percent": 10.1}, "ground_state": {"method": "r²SCAN+rVV10", "program": "dft", "energy_above_hull_meV_per_atom": 0, "magnetic_order": "antiferromagnetic"}, "notes_on_the_results": {"notes": ["Spin–orbit coupling takes much of r²SCAN+rVV10's gap, so this spectrum, which lacks it, may be far from the real one.", "Every transition is moved up by 0.12 eV, which makes the least direct gap 0.51 eV, as in HSE06. The band gap in HSE06 is 0.48 eV, and without phonons nothing is absorbed between the two.", "The transition across r²SCAN+rVV10's least direct gap is forbidden or nearly so: its Kane energy 2|p|²/m is under 0.01 eV. The first transition at that point whose mean Kane energy is 1 eV or more lies 0.59 eV higher.", "Direct absorption that is under 1 per μm, but can still matter in a thick piece, begins at the least direct gap of 0.51 eV.", "Some polarisation reaches 1 per μm at 0.86 eV, and at 1.12 eV all of them do, a spread of 0.26 eV. By axis, it is first reached at 0.86 eV across c and 1.12 eV along c.", "Up to 8 eV, the mean ε₂, smoothed by 0.1 eV, has a peak of 18 at 2.7 eV.", "Light of 589 nm lies above the direct gap, so the index there is the real part of a complex one, which we haven't tested and which can change fast with the wavelength. The mean index doesn't rise from 656 nm to 486, where it is 4.14 and 4.09, so it has no Abbe number.", "Sunlight (AM1.5G) offers 66.8 mA/cm² above the band gap of 0.48 eV, of which a film 500 nm thick on a mirror, with no reflection at its front, absorbs 51.0. With only the radiative loss of a perfect absorber with that gap, a film's efficiency would be 10.1%.", "In a magnet one shift for all transitions is crude, and those within an ion's own shell, which colour many such crystals, are missing. With Tl and Po, spin–orbit coupling could lower the edge by anything from almost nothing to about 1.2 eV, and no value from this spectrum is corrected for that. If p, d or f levels of Tl and Po form a band edge, spin–orbit coupling mixes them, which can brighten a weak or forbidden transition, though not one that parity forbids, and can shrink the spread between polarisations."]}, "run_times": {"this_property": ["HSE06 single point with band energies (16 atoms, 3×3×3 k-mesh, bands at 7 k-points, spin-polarised): 2.2 min on 32 vCPUs (Intel Xeon).", "HSE06 single point (16 atoms, 3×3×3 k-mesh, spin-polarised): 1.9 min on 16 vCPUs (Intel Xeon).", "r²SCAN+rVV10 single point with independent-particle optics, 2 runs (16 atoms, 72 k-points, spin-polarised): 55 s (1 k-point for the optics, 32 empty bands) and 34 min (103 empty bands, k·p interpolation between the k-points) on 16 vCPUs (Intel Xeon).", "Together these used 11 vCPU-hours."]}}